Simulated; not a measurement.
{"formula": "Pd15PtZn4", "space_group": "P4/mmm", "property": "Bader charges", "method": {"name": "r²SCAN, with Bader's analysis of the density", "program": "our DFT code", "known_error": "In our tests on over 100 crystals, our DFT code's and VASP's mean charges of an element differed by 0.01 e in the median, and by about 0.3 e at most, in perchlorates, where our DFT code's match a calculation with all the electrons."}, "notes": ["Sites are numbered by element in the order of the structure's list, and are given only where an element's atoms differ by 0.05 e or more.", "A Bader charge is not an oxidation state: in a salt it's usually smaller, and in an alloy it also counts how the atoms share the space.", "Our own script averages the atoms' charges, and gives any maximum of the density on a bond between two like atoms of a non-metal or metalloid to those atoms.", "Electrons between the atoms, as in an electride, count as an atom's unless the density has a maximum there.", "The values leave out spin–orbit coupling."], "values": {"mean_charges_e": {"Pd": -0.14, "Pt": -0.23, "Zn": 0.58}, "charges_of_unlike_sites_e": {"Pd1": 0.04, "Pd2": -0.2, "Pd3": -0.17, "Pd4": -0.19, "Pd5": -0.06, "Pd6": -0.19}, "mean_basin_volumes_Å3": {"Pd": 15.4, "Pt": 16.9, "Zn": 11.1}}, "structure": {"cell": {"a": 3.872, "c": 19.478}, "sites": [["Pd", "1a", 0, 0, 0], ["Pd", "2e", 0, 0.5, 0.5], ["Pd", "2g", 0, 0, 0.2018], ["Pd", "2g", 0, 0, 0.4004], ["Pd", "4i", 0, 0.5, 0.1031], ["Pd", "4i", 0, 0.5, 0.301], ["Pt", "1c", 0.5, 0.5, 0], ["Zn", "2h", 0.5, 0.5, 0.2018], ["Zn", "2h", 0.5, 0.5, 0.4004]], "relaxed_in": "r²SCAN", "starting_structure": "a calculated one from the Alexandria database"}, "ground_state": {"method": "r²SCAN", "program": "our DFT code", "energy_above_hull_meV_per_atom": 34, "magnetic_order": "none"}, "run_times": {"this_property": ["Our DFT code, r²SCAN single point with Bader charges (20 atoms, 864 k-points): 64 s on 16 vCPUs (Intel Xeon)."]}}